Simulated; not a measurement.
{"property": "hyperfine couplings of a paramagnetic defect, as ESR and ENDOR would see them", "host": "monoclinic HfO₂", "formula": "HfO2", "defect": "Al on a site of Hf next to Sn on a site of Hf", "symbol": "Al_Hf–Sn_Hf", "charge": 0, "spin_S": "1/2", "method": "Every coupling is calculated by DFT, and not measured, in the plane-wave PAW program VASP 6.6.1 (a patched build), with the tensors as in Szász, Hornos, Marsman and Gali (Phys. Rev. B 88, 075202). Each is under its method's name: the screened hybrid HSE06; DD-PBE0, an unscreened hybrid with a share of 1/ε∞ = 0.22 of exact exchange (with ε∞ from r²SCAN in our DFT code); the meta-GGA r²SCAN; or the GGA PBEsol. With less exact exchange a trapped carrier tends to spread further. The cell has 144 sites, on r²SCAN's lattice from our DFT code, with the Γ point alone, a cutoff of 400 eV and the PAW files Al_GW, Hf_sv, O and Sn_d_GW. The starting structure and the spin came from an earlier search over sites, shapes and spins, in r²SCAN and HSE06 in our DFT code. HSE06 relaxed it at that spin, aiming at forces under 0.05 eV/Å. Each method was then made self-consistent at that one structure and spin, from HSE06's orbitals. The contact term includes VASP's perturbative term for the core's polarisation at O, which VASP finds with a GGA's potential in every method. It leaves out the frozen core's polarisation at Al, Hf and Sn. No quadrupole coupling is given for Hf, as the field gradient there depends too much on the PAW file or on spin–orbit coupling. The calculation is scalar-relativistic, with no spin–orbit coupling, and so has no g shift and no orbital term. It has no vibrations either. Nuclear spins, moments and abundances are from EasySpin's table, after Stone (IAEA INDC(NDS)-0658 and 0650).", "lab_check": "For nuclei other than transition-metal guests' own, the method passed its check against 73 measured couplings of 45 centres: HSE06's median error in a coupling's size was 7%, with 65 within 30%. DD-PBE0's was 7%, r²SCAN's 10% and PBEsol's 19%. HSE06's median error in 16 measured quadrupole couplings' sizes was 8%, and 58 of 71 centres had the point group of their source's model. Signs weren't checked, and many of the measured values were read from abstracts or from others' tables. Another 8 measured centres have no finished calculation.", "known_error": "In tests in HSE06 on a few centres, the largest coupling of the atom with the most spin changed by up to 7% in a cell twice as large (5 centres, in SiC, AlN, Si₃N₄ and HfO₂), by up to 3% with a higher cutoff and finer grids (9 centres), and by under 1% when relaxed further (10). In the first two of those tests, weaker couplings changed by up to 11% and 6%. All of those were at the Γ point. For five more centres in smaller cells of InGaZnO₄, In₂O₃ and ZnO, three of them at a mean-value point, the higher cutoff and finer grids changed none by over 4%. In narrower gaps the spin reaches further, and the errors are larger: for Se⁺ in Si, in PBEsol, 512 sites on a mesh changed the nearest Si's coupling by about 20%, and a weaker one by over a factor of two. Each PAW file was tested on a few small radicals or free ions, against all-electron X2C in PySCF in the same functional, with the coupling's operator by our own code. Each isotope below has VASP's error in a for the worst test with s-like spin, and for the worst with pure p or d spin, whose a comes from polarisation alone, where there was such a test. Those errors are percentages of the all-electron HSE06 value, and a positive one lies on the side away from zero. With p or d spin, much of r²SCAN's and PBEsol's difference from HSE06 in a is this error in the core's treatment, so b and the atoms' spins compare the functionals more fairly. The field gradients weren't tested in that way. Quadrupole couplings of B, Zn, Ga, Ge and In may be somewhat off. Searching 61 defects again, with three times the random moves, found a lower state at 7 of their 183 stable charges (4%).", "definitions": "Couplings are for H = S·A·I, with the state's whole spin S, and include the sign of the isotope's magnetic moment. The isotropic part a is the contact term. The axial part b is half of the dipolar principal value of largest size, so an axial tensor has a + 2b along its axis and a − b across it. At g = 2, 28.0 MHz splits a line by 1 mT. Vzz is the electric field gradient's principal value of largest size, and η is |Vxx − Vyy|/|Vzz|. In the methods other than HSE06, b and Vzz are from the principal values whose axes lie nearest to HSE06's. An atom's spin is the net spin, in electrons, of all the space that is nearer to it than to any other atom, so a vacancy's is shared among its neighbours. The parts by angular momentum are those within its PAW sphere, which misses much of a diffuse orbital and can take in some of a neighbour's. Places are in Å from the defect's middle. They and the axes are in the Cartesian frame of the primitive cell below. A small v is a vacancy.", "notes": ["The search met a lower state, at this charge or another, in which the host had rearranged further or another defect had formed. That state wasn't taken as a start.", "The quadrupole coupling of Al may be somewhat too small, through its PAW file."], "structure_in_HSE06": {"in_words": "One Al lies 0.38 Å from a 7-fold site of Hf, with 6 O at 1.85 to 2.11 Å. One Sn lies on a 7-fold site of Hf, with 7 O at 2.03 to 2.37 Å. Those two atoms are 3.82 Å apart.", "atoms_as_element_x_y_z_spin": ["Al 0.19 -1.23 -1.45 -0.01", "Sn -0.19 1.23 1.45 -0.01", "O -1.45 -2.08 -1.48 0.03", "O 1.25 -2.53 -2.39 0.00", "O -0.52 -0.37 -3.03 0.03", "O 0.88 -2.27 0.13 0.00", "O 1.68 0.03 -2.02 0.01", "O 1.44 0.28 0.70 0.00", "O -1.91 2.24 1.09 0.00", "O -1.36 -0.30 2.14 0.03", "O 0.46 2.62 2.85 0.00", "O -0.89 0.32 -0.52 0.89", "O 0.84 2.75 0.23 0.00", "O 0.94 0.09 3.20 0.00"]}, "spin_on_all_atoms_by_element": {"HSE06": {"Al": -0.01, "Hf": -0.01, "O": 1.03, "Sn": -0.01}, "DD-PBE0": {"Al": -0.01, "Hf": -0.01, "O": 1.03, "Sn": -0.01}, "r²SCAN": {"Al": -0.01, "Hf": -0.02, "O": 1.03, "Sn": -0.01}, "PBEsol": {"Al": -0.01, "Hf": -0.02, "O": 1.04, "Sn": -0.01}}, "isotopes": {"¹¹⁹Sn": {"I": "1/2", "γ/2π_MHz/T": -15.966, "natural_abundance_percent": 8.59, "tests_on_radicals": {"with s-like spin": {"all_electron_a_in_HSE06_MHz": -4108, "VASP's_error_percent": {"HSE06": -2, "r²SCAN": -3, "PBEsol": 4}}, "with pure p spin": {"all_electron_a_in_HSE06_MHz": -1134, "VASP's_error_percent": {"HSE06": -9, "r²SCAN": -22, "PBEsol": 8}}, "VASP's_error_in_b_in_HSE06_percent": 0}}, "²⁷Al": {"I": "5/2", "γ/2π_MHz/T": 11.103, "Q_barn": 0.1466, "natural_abundance_percent": 100.0, "tests_on_radicals": {"with s-like spin": {"all_electron_a_in_HSE06_MHz": 640, "VASP's_error_percent": {"HSE06": -1, "r²SCAN": -5, "PBEsol": 0}}, "with pure p spin": {"all_electron_a_in_HSE06_MHz": -118, "VASP's_error_percent": {"HSE06": 4, "r²SCAN": 11, "PBEsol": -4}}, "VASP's_error_in_b_in_HSE06_percent": 0}}, "¹⁷O": {"I": "5/2", "γ/2π_MHz/T": -5.774, "Q_barn": -0.0256, "natural_abundance_percent": 0.038, "tests_on_radicals": {"with s-like spin": {"all_electron_a_in_HSE06_MHz": -275, "VASP's_error_percent": {"HSE06": 3, "r²SCAN": 15, "PBEsol": 6}}, "with pure p spin": {"all_electron_a_in_HSE06_MHz": -58.8, "VASP's_error_percent": {"HSE06": 5, "r²SCAN": 69, "PBEsol": 19}}, "VASP's_error_in_b_in_HSE06_percent": 2}}, "¹⁷⁷Hf": {"I": "7/2", "γ/2π_MHz/T": 1.728, "Q_barn": 3.37, "natural_abundance_percent": 18.6, "tests_on_radicals": {"with pure d spin": "none", "with s-like spin": {"all_electron_a_in_HSE06_MHz": 511, "VASP's_error_percent": {"HSE06": 10, "r²SCAN": 10, "PBEsol": 12}}, "VASP's_error_in_b_in_HSE06_percent": -7}}}, "about_the_shells": "No symmetry was imposed on the runs. The approximate point group has those of the crystal's operations that keep the nearby atoms within 0.07 Å (0.2 Å in a flexible network, if its bonds match), and the main spins and their couplings within 15%, in HSE06 or on a mesh if one was run. Spins and tensors are averaged over it, since the supercell and its k-point often have less symmetry than the defect. Where they split like nuclei by more than that, the group found is too low. A shell is the nuclei of one element that lie about as far from the defect's middle and whose principal values match within about 5% of the largest, by symmetry or by chance. Its values are their mean, and its place, neighbours and axis are those of one of them. Only the defect's own atoms, those with the most spin and the most strongly coupled are given, and none that lies nearly as close to the defect's image in the next cell. The values are for one frozen structure, whose spin can be gathered on fewer atoms than ESR finds. A real centre that hops or tunnels between like distortions shows their average, and one on another of the host's sites may differ.", "approximate_point_group": "C1", "shells": [{"nucleus": "¹¹⁹Sn", "count": 1, "role": "the defect's own", "place_Å": "-0.19 1.23 1.45", "from_the_nearest_atom_with_the_most_spin_Å": 2.28, "neighbours": "7 O at 2.03 to 2.37 Å", "spin_on_each_atom": {"HSE06": -0.005, "DD-PBE0": -0.005, "r²SCAN": -0.006, "PBEsol": -0.005}, "spin_in_its_sphere_in_HSE06": {"s": -0.002, "p": -0.004, "d": -0.003}, "isotropic_a_MHz": {"HSE06": 74.8, "DD-PBE0": 77.3, "r²SCAN": 85.6, "PBEsol": 129}, "axial_b_MHz": {"HSE06": 4.11, "DD-PBE0": 4.02, "r²SCAN": 4.14, "PBEsol": 3.56}, "principal_values_in_HSE06_MHz": [83.1, 73.2, 68.3], "axis_of_b_in_HSE06": "0.31 0.40 0.86"}, {"nucleus": "²⁷Al", "count": 1, "role": "the defect's own", "place_Å": "0.19 -1.23 -1.45", "from_the_nearest_atom_with_the_most_spin_Å": 2.11, "neighbours": "6 O at 1.85 to 2.11 Å", "spin_on_each_atom": {"HSE06": -0.007, "DD-PBE0": -0.007, "r²SCAN": -0.008, "PBEsol": -0.006}, "spin_in_its_sphere_in_HSE06": {"s": -0.002, "p": -0.003, "d": -0.001}, "isotropic_a_MHz": {"HSE06": -14.8, "DD-PBE0": -14.8, "r²SCAN": -15.4, "PBEsol": -15.3}, "axial_b_MHz": {"HSE06": 0.87, "DD-PBE0": 0.85, "r²SCAN": 0.68, "PBEsol": 0.48}, "principal_values_in_HSE06_MHz": [-15.7, -15.7, -13.1], "axis_of_b_in_HSE06": "-0.61 0.72 0.33", "quadrupole_coupling_eQVzz/h_MHz": {"HSE06": 6.47, "DD-PBE0": 6.4, "r²SCAN": 5.79, "PBEsol": 5.32}, "η_in_HSE06": 0.48}, {"nucleus": "¹⁷O", "count": 1, "role": "the one with the most spin in HSE06", "place_Å": "-0.89 0.32 -0.52", "neighbours": "1 Al at 2.11 Å, 1 Hf at 2.28 Å and 1 Sn at 2.28 Å", "spin_on_each_atom": {"HSE06": 0.885, "DD-PBE0": 0.87, "r²SCAN": 0.786, "PBEsol": 0.602}, "spin_in_its_sphere_in_HSE06": {"s": 0.013, "p": 0.699}, "isotropic_a_MHz": {"HSE06": -49.1, "DD-PBE0": -46.7, "r²SCAN": -94.0, "PBEsol": -22.8}, "core's_part_of_a_in_HSE06_MHz": 111, "axial_b_MHz": {"HSE06": -129, "DD-PBE0": -127, "r²SCAN": -116, "PBEsol": -86.7}, "principal_values_in_HSE06_MHz": [-307, 80.2, 79.3], "axis_of_b_in_HSE06": "0.52 0.66 -0.54", "quadrupole_coupling_eQVzz/h_MHz": {"HSE06": -14.2, "DD-PBE0": -14.0, "r²SCAN": -12.3, "PBEsol": -8.05}, "η_in_HSE06": 0.2}, {"nucleus": "¹⁷O", "count": 1, "place_Å": "-1.45 -2.08 -1.48", "from_the_nearest_atom_with_the_most_spin_Å": 2.64, "neighbours": "1 Al at 1.85 Å and 2 Hf at 2.04 to 2.13 Å", "spin_on_each_atom": {"HSE06": 0.033, "DD-PBE0": 0.036, "r²SCAN": 0.055, "PBEsol": 0.079}, "spin_in_its_sphere_in_HSE06": {"s": 0.001, "p": 0.03}, "isotropic_a_MHz": {"HSE06": -6.8, "DD-PBE0": -6.65, "r²SCAN": -10.1, "PBEsol": -6.49}, "core's_part_of_a_in_HSE06_MHz": 4.82, "axial_b_MHz": {"HSE06": -6.06, "DD-PBE0": -6.61, "r²SCAN": -9.42, "PBEsol": -12.4}, "principal_values_in_HSE06_MHz": [-18.9, -0.78, -0.7], "axis_of_b_in_HSE06": "-0.07 0.83 0.56", "quadrupole_coupling_eQVzz/h_MHz": {"HSE06": -1.11, "DD-PBE0": -1.07, "r²SCAN": -0.85, "PBEsol": -0.84}, "η_in_HSE06": 0.41}, {"nucleus": "¹⁷⁷Hf", "count": 1, "place_Å": "-2.74 1.63 -0.77", "from_the_nearest_atom_with_the_most_spin_Å": 2.28, "neighbours": "7 O at 2.03 to 2.28 Å", "spin_on_each_atom": {"HSE06": -0.01, "DD-PBE0": -0.01, "r²SCAN": -0.011, "PBEsol": -0.009}, "spin_in_its_sphere_in_HSE06": {"p": -0.001, "d": -0.009}, "isotropic_a_MHz": {"HSE06": -15.7, "DD-PBE0": -15.3, "r²SCAN": -15.5, "PBEsol": -12.4}, "axial_b_MHz": {"HSE06": -0.81, "DD-PBE0": -0.78, "r²SCAN": -0.76, "PBEsol": -0.52}, "principal_values_in_HSE06_MHz": [-17.3, -15.1, -14.6], "axis_of_b_in_HSE06": "0.80 -0.60 -0.03"}, {"nucleus": "¹⁷O", "count": 1, "place_Å": "-1.36 -0.30 2.14", "from_the_nearest_atom_with_the_most_spin_Å": 2.77, "neighbours": "1 Sn at 2.04 Å and 2 Hf at 2.07 to 2.17 Å", "spin_on_each_atom": {"HSE06": 0.029, "DD-PBE0": 0.032, "r²SCAN": 0.045, "PBEsol": 0.061}, "spin_in_its_sphere_in_HSE06": {"s": 0.001, "p": 0.027}, "isotropic_a_MHz": {"HSE06": -5.91, "DD-PBE0": -5.69, "r²SCAN": -8.28, "PBEsol": -4.64}, "core's_part_of_a_in_HSE06_MHz": 4.43, "axial_b_MHz": {"HSE06": -5.65, "DD-PBE0": -6.02, "r²SCAN": -8.05, "PBEsol": -9.83}, "principal_values_in_HSE06_MHz": [-17.2, -0.41, -0.12], "axis_of_b_in_HSE06": "-0.21 0.06 0.98", "quadrupole_coupling_eQVzz/h_MHz": {"HSE06": -4.11, "DD-PBE0": -4.06, "r²SCAN": -3.68, "PBEsol": -3.44}, "η_in_HSE06": 0.52}, {"nucleus": "¹⁷O", "count": 1, "place_Å": "-1.46 3.02 -1.49", "from_the_nearest_atom_with_the_most_spin_Å": 2.92, "neighbours": "3 Hf at 2.03 to 2.16 Å", "spin_on_each_atom": {"HSE06": 0.025, "DD-PBE0": 0.026, "r²SCAN": 0.035, "PBEsol": 0.044}, "spin_in_its_sphere_in_HSE06": {"s": 0.001, "p": 0.023}, "isotropic_a_MHz": {"HSE06": -4.54, "DD-PBE0": -4.35, "r²SCAN": -6.38, "PBEsol": -3.01}, "core's_part_of_a_in_HSE06_MHz": 3.71, "axial_b_MHz": {"HSE06": -4.57, "DD-PBE0": -4.83, "r²SCAN": -6.13, "PBEsol": -7.0}, "principal_values_in_HSE06_MHz": [-13.7, 0.16, -0.1], "axis_of_b_in_HSE06": "-0.44 0.90 -0.01", "quadrupole_coupling_eQVzz/h_MHz": {"HSE06": -1.04, "DD-PBE0": -1.04, "r²SCAN": -1.06, "PBEsol": -0.98}, "η_in_HSE06": 0.75}, {"nucleus": "¹⁷O", "count": 1, "place_Å": "-0.52 -0.37 -3.03", "from_the_nearest_atom_with_the_most_spin_Å": 2.63, "neighbours": "1 Al at 1.93 Å and 2 Hf at 2.02 to 2.04 Å", "spin_on_each_atom": {"HSE06": 0.025, "DD-PBE0": 0.028, "r²SCAN": 0.043, "PBEsol": 0.06}, "spin_in_its_sphere_in_HSE06": {"s": 0.001, "p": 0.024}, "isotropic_a_MHz": {"HSE06": -3.37, "DD-PBE0": -3.22, "r²SCAN": -5.77, "PBEsol": -2.7}, "core's_part_of_a_in_HSE06_MHz": 3.87, "axial_b_MHz": {"HSE06": -4.95, "DD-PBE0": -5.39, "r²SCAN": -7.57, "PBEsol": -9.66}, "principal_values_in_HSE06_MHz": [-13.3, 1.63, 1.53], "axis_of_b_in_HSE06": "-0.24 0.53 0.81", "quadrupole_coupling_eQVzz/h_MHz": {"HSE06": -0.62, "DD-PBE0": -0.57, "r²SCAN": -0.38, "PBEsol": -0.26}, "η_in_HSE06": 0.37}], "agreement_between_methods": {"about": "Each is against HSE06. The overlap is 1 − Σ|s − s′|/Σ(|s| + |s′|) over all atoms, and is 1 where their spins are the same. The counts and the mean are over the shells above that have a principal value of 5 MHz or more in HSE06, and the mean is of the changes' sizes, in the principal value whose axis lies nearest to that of HSE06's largest. DD-PBE0 has nearly HSE06's share of exact exchange in this host, so their agreement is little test.", "DD-PBE0": {"overlap_of_the_atoms'_spins": 0.99, "shells_with_the_same_sign_of_a": "8 of 8", "same_strongest_shell": true, "mean_change_in_the_largest_principal_value_percent": 3}, "r²SCAN": {"overlap_of_the_atoms'_spins": 0.9, "shells_with_the_same_sign_of_a": "8 of 8", "same_strongest_shell": true, "mean_change_in_the_largest_principal_value_percent": 27}, "PBEsol": {"overlap_of_the_atoms'_spins": 0.72, "shells_with_the_same_sign_of_a": "8 of 8", "same_strongest_shell": true, "mean_change_in_the_largest_principal_value_percent": 40}}, "host_crystal": {"space_group": "P2_1/c", "primitive_cell_Å": ["5.1136 0.0000 -0.0068", "0.0000 5.1816 0.0000", "-0.8647 0.0000 5.2237"], "supercell_matrix": [[-1, 2, -1], [1, 2, 1], [2, -1, -1]], "nearest_image_Å": 12.4}, "run_times": ["a rough start in PBEsol or PBEsol+U, an HSE06 relaxation, and the couplings in HSE06 and then in the three other methods, in VASP (144 atoms): 10,701 s on 16 vCPUs (AMD EPYC)."]}